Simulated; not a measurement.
{"formula": "Pd5AuZn6", "space_group": "Cmmm", "property": "Bader charges", "method": {"name": "r²SCAN, with Bader's analysis of the density", "program": "our DFT code", "known_error": "In our tests on over 100 crystals, our DFT code's and VASP's mean charges of an element differed by 0.01 e in the median, and by about 0.3 e at most, in perchlorates, where our DFT code's match a calculation with all the electrons."}, "notes": ["Sites are numbered by element in the order of the structure's list, and are given only where an element's atoms differ by 0.05 e or more.", "A Bader charge is not an oxidation state: in a salt it's usually smaller, and in an alloy it also counts how the atoms share the space.", "Our own script averages the atoms' charges, and gives any maximum of the density on a bond between two like atoms of a non-metal or metalloid to those atoms.", "Electrons between the atoms, as in an electride, count as an atom's unless the density has a maximum there.", "The values leave out spin–orbit coupling."], "caution": "The crystal's structure or ground state is in some doubt; see the notes after the results.", "structure": {"cell": {"a": 4.034, "b": 12.102, "c": 6.982}, "sites": [["Pd", "2a", 0, 0, 0], ["Pd", "4i", 0, 0.3338, 0], ["Pd", "4j", 0, 0.334, 0.5], ["Au", "2d", 0, 0, 0.5], ["Zn", "4l", 0, 0.5, 0.2417], ["Zn", "8n", 0, 0.1694, 0.2458]], "relaxed_in": "r²SCAN", "starting_structure": "a calculated one from the Alexandria database"}, "values": {"mean_charges_e": {"Pd": -0.45, "Au": -0.64, "Zn": 0.48}, "charges_of_unlike_sites_e": {"Pd1": -0.47, "Pd2": -0.48, "Pd3": -0.41}, "mean_basin_volumes_Å3": {"Pd": 16.7, "Au": 19.2, "Zn": 11.3}}, "ground_state": {"method": "r²SCAN", "program": "our DFT code", "energy_above_hull_meV_per_atom": 4, "magnetic_order": "none"}, "notes_on_the_results": {"notes": ["The remaining notes are on the crystal's structure and ground state.", "The crystal's relaxation moved far from the starting structure."]}, "run_times": {"this_property": ["Our DFT code, r²SCAN single point with Bader charges (12 atoms, 480 k-points): 57 s on 4 vCPUs (AMD EPYC)."]}}